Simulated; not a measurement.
{"formula": "RbK2PbCl5", "space_group": "Immm", "property": "refractive index and optical absorption", "method": {"name": "r²SCAN+rVV10 by independent particles, moved to HSE06's gap, without excitons, local fields, phonons or spin–orbit coupling", "program": "dft", "known_error": "In our tests on 54 crystals with direct gaps over 1.2 eV, it missed the refractive index measured below the gap by 3% on average, while Abbe numbers were about a quarter too high, and absorption near the edge was often only half the measured."}, "notes": ["If p, d or f levels of Pb form a band edge, spin–orbit coupling mixes them, which can shrink the spread between polarisations.", "The onsets share the error of HSE06's gap. In our tests on ten halides of Tl or Pb, HSE06 without spin–orbit coupling missed the measured gap by 0.3 eV on average, either way.", "In our tests on five halides of Tl or Pb, HSE06's gap with the coupling was 0.4 to 1.0 eV narrower than the measured one.", "Coordinates of k are in the reciprocal axes of the conventional cell.", "The remaining notes are on the crystal's structure and ground state.", "Without spin–orbit coupling, the gap in r²SCAN+rVV10 of a halide of Tl or Pb is typically about 10% too narrow.", "With spin–orbit coupling a gap in r²SCAN+rVV10 is usually too narrow, so it needn't be nearer the real one than the gap without."], "caution": "Some of these results are doubtful; see the notes after them.", "values": {"refractive_index_at_long_wavelengths": 1.7, "electronic_permittivity": 2.89, "refractive_index_at_589_nm": 1.75, "refractive_index_at_589_nm_by_polarisation": {"along a": 1.8, "along b": 1.7, "along c": 1.73}, "birefringence_at_long_wavelengths": 0.073, "birefringence_at_589_nm": 0.099, "abbe_number": 21, "onset_of_direct_absorption_at_1_per_μm_eV": 4.07, "onset_above_band_gap_eV": 0.09, "onset_of_direct_absorption_at_10_per_μm_eV": 4.07, "direct_absorption_at_589_nm_per_μm": 0, "efficiency_of_an_ideal_solar_cell_0.5_μm_thick_by_direct_absorption_percent": 0.0}, "structure": {"cell": {"a": 5.433, "b": 7.537, "c": 15.251}, "sites": [["Rb", "2a", 0, 0, 0], ["K", "4j", 0.5, 0, 0.2958], ["Pb", "2c", 0.5, 0.5, 0], ["Cl", "2d", 0.5, 0, 0.5], ["Cl", "8l", 0, 0.2544, 0.3621]], "relaxed_in": "r²SCAN+rVV10", "starting_structure": "a calculated one from the Alexandria database"}, "ground_state": {"method": "r²SCAN+rVV10", "program": "dft", "energy_above_hull_meV_per_atom": 99, "magnetic_order": "none"}, "notes_on_the_results": {"notes": ["Every transition is moved up by 0.44 eV, which makes the least direct gap 4.07 eV, as in HSE06. The band gap in HSE06 is 3.98 eV, and without phonons nothing is absorbed between the two.", "The transition across r²SCAN+rVV10's least direct gap, at the zone-boundary point k = (0.5, 0.5, 0), is allowed: its Kane energy 2|p|²/m is 5.19 eV, as a mean over polarisations (16 along a, 0.04 along b and 0.00 along c).", "Some polarisation reaches 1 per μm at 4.07 eV, and at 4.93 eV all of them do, a spread of 0.86 eV. By axis, it is first reached at 4.07 eV along a, 4.60 eV along b and 4.93 eV along c.", "Up to 11 eV, the mean ε₂, smoothed by 0.1 eV, has 5 peaks, of which the lowest in energy and the most prominent are 1.9 at 4.2 eV, 4.3 at 6.6 eV, 2.2 at 8.8 eV and 2.7 at 10.0 eV.", "Spin–orbit coupling, which is left out, narrows the least direct gap by 0.72 eV, and may move the onsets by as much."]}, "run_times": {"this_property": ["HSE06 single point with band energies (9 atoms, 16 k-points, bands at 2 k-points): 5 s on 16 vCPUs (AMD EPYC).", "r²SCAN+rVV10 single point with independent-particle optics (9 atoms, 72 k-points, 36-point k-mesh for the optics, 92 bands, k·p interpolation between the k-points): 81 s on 4 vCPUs (Intel Xeon).", "r²SCAN+rVV10 single point with independent-particle optics (9 atoms, 72 k-points, 1 k-point for the optics, 26 empty bands): 38 s on 4 vCPUs (Intel Xeon).", "Together these used 9.3 vCPU-minutes."]}}